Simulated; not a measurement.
{"title": "On bare monoclinic HfO₂(-111), B(CH₃)₃ converts the oxide: one Hf atom leaves with CH₃ ligands, and the rest of the reagent stays", "sort": "conversion", "process": "A model of a step in thermal atomic layer etching. Materials and reagents are varied systematically, so this pair needn't be a known or workable etch.", "surface": "bare monoclinic HfO₂(-111). The reacting atom is one of the top Hf atoms, chosen for its low coordination. It starts with 6 O as neighbours.", "notation": "Each energy is that of its equation's right side less the left, so it's negative where energy is released. What isn't in square brackets is a gas.", "series": [{"series": "On oxides, B(CH₃)₃ converts the oxide: a metal atom leaves with CH₃ ligands, and the rest of the reagent stays", "what_changes": "the surface", "here": "bare monoclinic HfO₂(-111)"}, {"series": "On bare monoclinic HfO₂(-111), a reagent converts the oxide: one Hf atom leaves with CH₃ ligands, and the rest of the reagent stays", "what_changes": "the reagent", "here": "B(CH₃)₃"}, {"series": "On bare monoclinic HfO₂(-111), M(CH₃)₃ converts the oxide: one Hf atom leaves with CH₃ ligands, and the rest of the reagent stays", "what_changes": "the central atom M", "here": "B"}], "method": {"slab": "The slab was cut from the bulk crystal, with 3 trilayers, of which the lowest is held. Its back is bare and relaxed. For this record DFT relaxed all but the 36 held atoms of the slab's 108 (Hf₃₆O₇₂), in a periodic cell of 11.87 by 12.09 Å at 114° (1.31 nm²) that is 27.5 Å high.", "dft": "Plane-wave PAW DFT in our DFT code, with a cutoff of 570 eV (around which the plane waves fade out), the Γ point alone, Gaussian smearing of 0.02 eV and a dipole correction. Each gas is one molecule in a box, at the same cutoff. Structures were converged on r²SCAN+rVV10's own forces, to 0.03 eV/Å unless a doubt says otherwise, by our optimiser, in which a learned potential only chooses the next point. Each energy is then a single point with a search for lower electronic states, magnetic ones included. The values in HSE06-D3(BJ), rev-vdW-DF2, RPBE and ωB97M-V are such single points on r²SCAN+rVV10's structures, and not those methods' own minima or saddles. RPBE has no dispersion term, so can put a state that dispersion binds, as it does a large adsorbed molecule, far too high.", "search": "Each changed surface was searched with the potential PET-MAD-S 1.6, learned from r²SCAN without spin, with D3(BJ) added, in 528 relaxations from random starts, short hot dynamics, ligands placed anew and hops of anions. Only forms in which every ligand is whole and bonded to some metal atom or the new centre, and no other metal atom has moved by over 1.6 Å, were counted. Those counts include a deeper search, from new starts and with more moves of anions, for the surface with 2 B in place of its Hf atom, and 2 CH₃ adsorbed. Molecules' shapes and spins were searched with the learned potential OrbMol-v2. DFT relaxed the lowest one or few of each, and its own lowest is given. A lower form may exist."}, "known_errors": ["This sort of step hasn't been checked against measurements on surfaces.", "A search with twice the effort and another seed led DFT to a form of one of the changed surfaces over 0.1 eV lower in 11 of 46 repeated cases (by up to 1.33 eV). Those repeats were made without any deeper search. On halides, slabs with 1.5 to 2.1 times the atoms changed 12 cases' energies by 0.076 eV on average (2.1% of their mean size), and by at most 0.22. VASP, on the same structures and where it found the same total moments, changed 26 cases' energies by 0.035 eV on average (1.3% of their mean size), and by at most 0.18. A finer k-mesh changed 24 cases' energies by 0.007 eV on average (0.2% of their mean size), and by at most 0.08.", "With two or more ligands on the atom, one search alone can miss a far lower form. ", "Molecules and crystals passed our check of the changes between like cases, against measured or tabulated enthalpies, which include the vibrations that these energies lack. r²SCAN+rVV10's mean errors, with their shares of the enthalpies' mean size, were 0.17 eV (5%) for 19 sublimations of halides, 0.10 eV (9%) for 13 gaseous dimers and adducts, 0.31 eV (33%) for 9 gas reactions that each exchange two to four F for Cl (half of it from InF₃ alone) and 0.33 eV (35%) for 4 reactions that form gaseous acetylacetonates. In the first two groups its values mostly lie above the enthalpies. On r²SCAN+rVV10's structures the four shares were 4, 8, 50 and 52% in HSE06-D3(BJ); 11, 10, 39 and 46% in rev-vdW-DF2; 43, 42, 41 and 53% in RPBE; 4, 5, 35 and 24% in ωB97M-V.", "Energies are electronic ones, extrapolated to no smearing, with no zero-point, thermal or entropy terms and no spin–orbit coupling. They hold for this slab and coverage, and the slab's size wasn't varied for this case.", "These are differences between minima. No barrier was calculated, nor any decomposition of the ligands, and each gas is the one written molecule, though some would condense or form larger ones.", "A conversion counts from the free reagent and the bare surface, so it includes the binding of all that stays. The merely adsorbed reagent may lie far lower, so a negative value doesn't show that the oxide is etched."], "values": [{"quantity": "energy of the conversion", "definition": "[the starting surface] + 2 B(CH₃)₃ → [the surface with 2 B in place of its Hf atom, and 2 CH₃ adsorbed] + Hf(CH₃)₄", "eV": {"r²SCAN+rVV10": 3.52, "HSE06-D3(BJ)": 3.43, "rev-vdW-DF2": 3.48, "RPBE": 3.49, "ωB97M-V": 3.65}, "agreement": "The 4 methods with dispersion agree on the sign, and span 0.22 eV, or 6% of r²SCAN+rVV10's value. RPBE, without dispersion, has the same sign as r²SCAN+rVV10."}], "notes": ["In the converted surface, 2 of the surface's own O have changed site. That state's energy includes this, on which the methods can differ much."], "states": {"about": "All of these are r²SCAN+rVV10's, unless a key names another method. An atom's number is its place in the cell, and a bonded neighbour is any atom within about 1.3 times the sum of the covalent radii. A slab's gap and edges are those of the whole thin slab at its k-points, surface states and underside included, so they aren't the material's own. Where a molecule has no bound empty level, its LUMO is a state of its box. The dipole is the whole cell's, and is positive where its positive end is on top. Numbers differ from state to state. Positions are those of the reacting atom, its ligands and their bonded neighbours, or of the atoms around a vacancy, with the vacuum along +z.", "each": [{"state": "the starting surface", "formula": "Hf₃₆O₇₂", "bonded_neighbours_Å": {"Hf99": "O106 1.97, O75 1.99, O96 2.11, O78 2.24, O102 2.26, O105 2.26"}, "bonds_that_tie_it_to_the_surface_Å": {"Hf99": [1.97, 1.99, 2.11, 2.24, 2.26, 2.26]}, "bader_charges_e": {"Hf99": 2.69}, "gap_eV": {"r²SCAN+rVV10": 4.56, "HSE06-D3(BJ)": 5.67}, "band_edges_from_the_vacuum_eV": {"r²SCAN+rVV10": {"highest_filled": -6.86, "lowest_empty": -2.3}, "HSE06-D3(BJ)": {"highest_filled": -7.54, "lowest_empty": -1.87}}, "dipole_e_Å": 0.0, "positions_Å": "O75 -0.26 2.71 12.28; O78 -3.05 3.57 12.62; O96 0.09 5.15 13.83; Hf99 -1.19 3.47 13.87; O102 -2.40 1.60 14.22; O105 -2.34 5.36 14.33; O106 0.33 2.60 14.77"}, {"state": "B(CH₃)₃", "formula": "BC₃H₉", "bonded_neighbours_Å": {"B1": "C10 1.57, C2 1.57, C6 1.57"}, "bader_charges_e": {"B1": 2.08, "C10": -0.67}}, {"state": "the surface with 2 B in place of its Hf atom, and 2 CH₃ adsorbed", "formula": "Hf₃₅B₂C₂H₆O₇₂", "other_starts_relaxed_by_dft_lie_higher_by_eV": [0.0, 0.16, 0.16, 0.25, 0.3, 0.34, 0.64], "bonded_neighbours_Å": {"B108": "O96 1.37, O75 1.38, C114 1.60", "B109": "O101 1.37, O105 1.37, C110 1.57"}, "bonds_that_tie_it_to_the_surface_Å": {"B108": [1.37, 1.38], "B109": [1.37, 1.37]}, "ligands'_bonds_to_metal_atoms_Å": ["CH₃: C110–B109 1.57", "CH₃: C114–Hf82 2.77, C114–B108 1.60"], "bader_charges_e": {"B108": 2.3, "B109": 2.31, "C110": -0.68, "C114": -0.78, "sum over the ligands": -1.34}, "gap_eV": {"r²SCAN+rVV10": 4.32, "HSE06-D3(BJ)": 5.43}, "band_edges_from_the_vacuum_eV": {"r²SCAN+rVV10": {"highest_filled": -6.93, "lowest_empty": -2.61}, "HSE06-D3(BJ)": {"highest_filled": -7.64, "lowest_empty": -2.21}}, "dipole_e_Å": -0.14, "positions_Å": "O75 -0.17 2.82 12.45; Hf82 1.55 1.61 13.15; O96 0.03 5.00 13.51; O101 -1.92 0.45 15.34; O105 -3.66 2.00 15.24; B108 -0.14 3.64 13.55; B109 -2.77 1.30 15.99; C110 -2.72 1.47 17.55; H111 -2.98 2.49 17.86; H112 -3.48 0.82 18.00; H113 -1.77 1.19 17.99; C114 0.02 2.99 15.00; H115 0.03 1.90 15.15; H116 0.80 3.46 15.61; H117 -0.93 3.30 15.47"}, {"state": "Hf(CH₃)₄", "formula": "HfC₄H₁₂", "bonded_neighbours_Å": {"Hf1": "C10 2.19, C6 2.19, C14 2.19, C2 2.19"}, "bader_charges_e": {"Hf1": 2.28, "C2": -0.54, "C6": -0.54, "C10": -0.54, "C14": -0.54}, "homo_lumo_gap_eV": {"r²SCAN+rVV10": 5.08, "HSE06-D3(BJ)": 6.06}, "positions_Å": "Hf1 8.28 8.61 8.86; C2 7.05 6.81 9.03; H3 7.47 6.09 9.75; H4 6.03 7.04 9.38; H5 6.95 6.29 8.08; C6 7.37 9.99 7.41; H7 7.28 9.53 6.42; H8 6.37 10.30 7.72; H9 7.97 10.90 7.30; C10 8.41 9.60 10.82; H11 7.42 9.87 11.20; H12 8.87 8.95 11.57; H13 9.00 10.52 10.77; C14 10.29 8.07 8.19; H15 10.29 7.67 7.17; H16 10.97 8.93 8.20; H17 10.75 7.30 8.83"}]}, "run_times": ["r²SCAN+rVV10 relaxation in our DFT code, with the learned potential PET-MAD choosing the steps, 9 runs (108 to 117 atoms): 40 to 564 s each on 16 vCPUs (AMD EPYC, Intel Xeon).", "r²SCAN+rVV10 single point in our DFT code, with a search for lower electronic states, 9 runs (108 to 117 atoms): 88 to 245 s each on 16 vCPUs (AMD EPYC, AMD EPYC 9755, Intel Xeon, Intel Xeon 6975P-C).", "search for low forms with the learned potential PET-MAD and D3(BJ), 3 runs (111 to 117 atoms): 1,664 to 3,336 s each on 16 vCPUs (AMD EPYC, Intel Xeon).", "search for low forms with the learned potential PET-MAD and D3(BJ), 2 runs (108 to 111 atoms): 1,807 to 2,414 s each on 32 vCPUs (AMD EPYC).", "rev-vdW-DF2 single point in our DFT code, with a search for lower electronic states, 2 runs (108 to 117 atoms): 42 to 153 s each on 16 vCPUs (AMD EPYC, Intel Xeon).", "RPBE single point in our DFT code, with a search for lower electronic states, 2 runs (108 to 117 atoms): 43 to 57 s each on 16 vCPUs (AMD EPYC).", "HSE06-D3(BJ) single point in our DFT code, with a search for lower electronic states (108 atoms): 19 s on one H200.", "ωB97M-V single point in our DFT code, with a search for lower electronic states (108 atoms): 45 s on one H200.", "search for a molecule's low forms with the learned potential OrbMol-v2, 2 runs (13 to 17 atoms): 21 to 46 s each on 8 vCPUs (AMD EPYC).", "r²SCAN+rVV10 relaxation of a molecule in our DFT code, with the learned potential OrbMol-v2 choosing the steps, 2 runs (13 to 17 atoms): 19 to 26 s each on 16 vCPUs (AMD EPYC).", "r²SCAN+rVV10 single point of a molecule in our DFT code, with a search for lower electronic states, 2 runs (13 to 17 atoms): 42 to 92 s each on 8 vCPUs (AMD EPYC).", "rev-vdW-DF2 single point of a molecule in our DFT code, with a search for lower electronic states, 2 runs (13 to 17 atoms): 24 to 53 s each on 8 vCPUs (AMD EPYC).", "RPBE single point of a molecule in our DFT code, with a search for lower electronic states, 2 runs (13 to 17 atoms): 14 to 34 s each on 8 vCPUs (AMD EPYC).", "HSE06-D3(BJ) single point of a molecule in our DFT code, with a search for lower electronic states (13 atoms): 39 s on 8 vCPUs (AMD EPYC).", "a run of our DFT code that needed more memory (13 atoms): 47 s on 8 vCPUs (AMD EPYC).", "ωB97M-V single point of a molecule in our DFT code, with a search for lower electronic states, 2 runs (13 to 17 atoms): 16 to 21 s each on one H200.", "HSE06-D3(BJ) single point in our DFT code, with a search for lower electronic states (117 atoms): 24 s on one H100.", "ωB97M-V single point in our DFT code, with a search for lower electronic states (117 atoms): 62 s on one H100.", "HSE06-D3(BJ) single point of a molecule in our DFT code, with a search for lower electronic states (17 atoms): 12 s on one H100."]}